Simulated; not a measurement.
{"formula": "ScAuZnGa", "space_group": "F-43m", "property": "Mössbauer parameters", "of": {"nucleus": "197Au"}, "method": {"name": "r²SCAN", "program": "dft", "known_error": "In our tests on ten salts, and no alloy, its splittings missed the measured ones by 0.4 mm/s on average, and by as much where they were small."}, "notes": ["The parameters are for atoms at rest. They are calculated with harder PAW data than usual. Velocities are for the γ ray of 77.3 keV.", "The line was fitted to shifts from −1.47 to +2.45 mm/s, so one outside that range may be further off.", "The values leave out spin–orbit coupling."], "values": {"sites": {"Au": {"isomer_shift_mm_per_s": null, "quadrupole_splitting_mm_per_s": 0}}}, "structure": {"cell": {"a": 6.48}, "sites": [["Sc", "4a", 0, 0, 0], ["Au", "4c", 0.25, 0.25, 0.25], ["Zn", "4b", 0.5, 0.5, 0.5], ["Ga", "4d", 0.75, 0.75, 0.75]], "relaxed_in": "r²SCAN", "starting_structure": "a calculated one from the Alexandria database"}, "ground_state": {"method": "r²SCAN", "program": "dft", "energy_above_hull_meV_per_atom": 114, "magnetic_order": "none"}, "notes_on_the_results": {"notes": ["At Au the isomer shift comes out as +4.45 mm/s.", "By Löwdin's projections, Au's d orbitals hold 9.62 electrons. These counts move charge from anions to cations, so they compare only between sites with like neighbours, and to about 0.03 electron.", "The isomer shift is against a source in Pt, from the density at the nucleus by a straight line that is fitted to the measured shifts of 12 sites. It misses those by nearly a fifth of their range, so the shift isn't given as a value."]}, "run_times": {"this_property": ["r²SCAN single point with electric field gradients, 2 runs (4 atoms, 800 eV cutoff): 37 s (18×18×18 k-mesh) and 71 s (25×25×25 k-mesh) on 4 vCPUs (AMD EPYC).", "r²SCAN single point (4 atoms, 15×15×15 k-mesh): 11 s on 4 vCPUs (AMD EPYC).", "Together these used 7.9 vCPU-minutes."]}}